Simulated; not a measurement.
{"formula": "La2Ir3AuSn4", "space_group": "P-4m2", "property": "Mössbauer parameters", "of": {"nucleus": "197Au"}, "method": {"name": "r²SCAN", "program": "dft", "known_error": "Those of linear gold(I) were 11 to 38% too small, and those of square-planar gold(III) up to 1.9 mm/s off, most of all where the measured one is near zero."}, "notes": ["Spin–orbit coupling is left out, which can move the gradients at and beside Ir, Au and Sn. In our tests it moved some heavy elements' by next to nothing, and Bi's in Bi₂Se₃ by over half."], "values": {"sites": {"Au": {"isomer_shift_mm_per_s": null, "quadrupole_splitting_mm_per_s": 0.68, "Vzz_1e21_V_per_m2": 6.43, "asymmetry": 0, "Vzz_axis": "along c"}}}, "structure": {"cell": {"a": 4.578, "c": 10.762}, "sites": [["La", "2g", 0, 0.5, 0.254], ["Ir", "1a", 0, 0, 0], ["Ir", "2g", 0, 0.5, 0.6273], ["Au", "1b", 0.5, 0.5, 0], ["Sn", "1c", 0.5, 0.5, 0.5], ["Sn", "1d", 0, 0, 0.5], ["Sn", "2g", 0, 0.5, 0.8665]], "relaxed_in": "r²SCAN", "starting_structure": "a calculated one from the Alexandria database"}, "ground_state": {"method": "r²SCAN", "program": "dft", "energy_above_hull_meV_per_atom": 47, "magnetic_order": "none"}, "notes_on_the_results": {"notes": ["The parameters are for atoms at rest. Velocities are for the γ ray of 77.3 keV. The splitting has the sign of eQVzz, for the ground level's tabulated quadrupole moment Q of +547 mb (Stone, IAEA, INDC(NDS)-0833, 2021).", "At Au the isomer shift comes out as +2.20 mm/s.", "By Löwdin's projections in the DFT code, Au's d orbitals hold 9.62 electrons, and dxy + dx²−y² − (dxz + dyz)/2 − dz² is +0.02, with z along the axis of Vzz. These counts move charge from anions to cations, so they compare only between sites with like neighbours, and to about 0.03 electron. A positive imbalance makes Vzz more positive, but uneven p orbitals, which aren't counted, often outweigh it.", "The isomer shift is against a source in Pt, from the density at the nucleus by a straight line that is fitted to the measured shifts of 12 sites. It misses those by nearly a fifth of their range, so the shift isn't given as a value."]}, "run_times": {"this_property": ["r²SCAN single point with electric field gradients (10 atoms, 1,690 k-points): 2.0 min on 4 vCPUs (Intel Xeon).", "r²SCAN single point with electric field gradients on a coarser k-mesh as a check (10 atoms, 784 k-points): 62 s on 4 vCPUs (Intel Xeon).", "r²SCAN single point (10 atoms, 384 k-points, spin-polarised): 69 s on 16 vCPUs (AMD EPYC).", "Together these used 30 vCPU-minutes."]}}